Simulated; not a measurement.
{"material": "amorphous Si₀.₈Al₀.₂O₀.₇₆N₀.₇₆ on 4H-SiC", "family": "amorphous insulators on GaN and silicon carbide", "design": {"channel": "4H-SiC", "host": "Si", "guest": "Al", "share": 0.2, "nitrogen": 0.5}, "what": "one cell of amorphous Si₀.₈Al₀.₂O₀.₇₆N₀.₇₆", "formula": "Al10N38O38Si40", "method": "Quenched from the melt with the learned potential PET-MAD, which also gave the vibrations, and relaxed with its cell in r²SCAN (our DFT code). The gap with vibrations is from one snapshot, so its difference from the gap at rest is noisy. A gap is at Γ. It passes over one filled level for every 20 anions, and up to as many empty ones that are spread over fewer than ten atoms. The optical permittivity is from r²SCAN in VASP.", "check_against_measurements": {"summary": "Barriers for holes were compared with 18 photoemission values from three groups, mostly of simple oxides on GaN. A change of insulator within one group's values was 0.63 eV off, against 1.03 eV for predicting no change, but among the metal oxides alone it was hardly better than predicting no change. Barriers for electrons failed the same check (1.6 eV off, no better than no change), and oxynitrides, the interface's own dipole and the other properties are unchecked.", "properties": {"barrier for holes": {"bar": "missed, with an error in a change of 0.63 eV, where 0.5 was allowed and predicting no change gives 1.03", "least_change_taken_as_resolved": "0.65 eV"}}, "failed": {"barrier for electrons": "an error in a change of 1.63 eV, against a bar of 0.50 and 1.60 for predicting no change"}}, "known_limit": "Against 12 measured cases on GaN and SiC, ten of this method's conduction edges were within about 0.8 eV, as often high as low. MgO's was about 3 eV too low, and that of an oxide of Al and Ti 1.5 eV too high. So a change in the barrier for electrons between insulators was no better than predicting none.", "caveats": ["By our own rule, a cell is partly crystallised if its cations' strongest Bragg peak is over half a perfect crystal's. Glassy ones have 0.15 to 0.4 of it, and some lie between.", "The hybrid's gaps of these glasses can miss those of real films by about 2 eV either way. Silica's is 9.9 eV against a measured 8.9 (Afanas'ev and Stesmans, 2000), and MgO's barriers on GaN are 2.3 eV for holes and 0.1 for electrons, against a measured 1.2 and 2.8 (Supardan and colleagues, 2019)."], "quench_ps": 14.4, "partly_crystallised": false, "density_g_cm3": 2.638, "optical_permittivity_zz": 2.979, "gap_ev": {"r2scan": 4.111, "hse06": 5.052, "dielectric_dependent_pbe0": 6.585, "dielectric_dependent_pbe0_with_vibrations": 6.335}, "cations": {"Al": {"anions_around": 3.9, "median_bond_angstrom": 1.845}, "Si": {"anions_around": 3.975, "median_bond_angstrom": 1.704}}, "largest_force_left_ev_angstrom": 0.025, "structure_from_learned_potential": {"lattice_angstrom": [[11.696, 0.0, 0.0], [0.0, 11.696, 0.0], [0.0, 0.0, 11.696]], "sites_fractional": [["Si", 0.6766, 0.4544, 0.8079], ["N", 0.5064, 0.3609, 0.3165], ["N", 0.7954, 0.5144, 0.867], ["O", 0.2857, 0.2655, 0.9901], ["N", 0.8396, 0.8446, 0.4562], ["O", 0.4201, 0.5957, 0.9641], ["N", 0.981, 0.2172, 0.2067], ["Si", 0.0777, 0.5565, 0.0494], ["N", 0.6417, 0.1274, 0.7131], ["O", 0.3823, 0.744, 0.162], ["O", 0.6732, 0.6929, 0.148], ["N", 0.4503, 0.1613, 0.8617], ["N", 0.5169, 0.489, 0.5223], ["N", 0.5651, 0.1414, 0.2881], ["Si", 0.4612, 0.8543, 0.7285], ["N", 0.4113, 0.8001, 0.6033], ["Si", 0.4614, 0.0882, 0.2084], ["Si", 0.369, 0.0476, 0.4222], ["Si", 0.0486, 0.3928, 0.729], ["Si", 0.8876, 0.9033, 0.3298], ["O", 0.0698, 0.1454, 0.6304], ["Si", 0.8153, 0.9022, 0.9538], ["Si", 0.6402, 0.5691, 0.203], ["Al", 0.8312, 0.6568, 0.8089], ["Si", 0.4573, 0.5974, 0.8332], ["Si", 0.0056, 0.5127, 0.552], ["Si", 0.378, 0.2522, 0.5877], ["O", 0.8835, 0.585, 0.2543], ["N", 0.6386, 0.2751, 0.4882], ["Al", 0.1772, 0.4034, 0.477], ["Si", 0.0688, 0.6822, 0.7178], ["Si", 0.2825, 0.8129, 0.8237], ["O", 0.8525, 0.1933, 0.5958], ["O", 0.322, 0.4206, 0.1654], ["Si", 0.0171, 0.3087, 0.3171], ["Si", 0.7764, 0.0654, 0.1159], ["Al", 0.6783, 0.312, 0.0289], ["N", 0.8546, 0.8081, 0.2259], ["O", 0.7874, 0.6955, 0.6747], ["O", 0.3124, 0.6073, 0.5473], ["Si", 0.73, 0.9068, 0.5251], ["N", 0.435, 0.7605, 0.3705], ["Al", 0.1432, 0.9187, 0.4173], ["N", 0.6924, 0.5252, 0.3396], ["Si", 0.8937, 0.4185, 0.9151], ["O", 0.585, 0.9004, 0.7564], ["Al", 0.3174, 0.6825, 0.0308], ["N", 0.8454, 0.3297, 0.0206], ["O", 0.2402, 0.019, 0.4595], ["N", 0.6122, 0.8962, 0.2554], ["Si", 0.5595, 0.2302, 0.7833], ["Si", 0.3877, 0.6574, 0.2806], ["O", 0.0546, 0.7196, 0.302], ["Al", 0.4561, 0.8614, 0.2526], ["Al", 0.7115, 0.1628, 0.5723], ["N", 0.3547, 0.9365, 0.7858], ["O", 0.014, 0.4811, 0.9538], ["N", 0.0503, 0.5363, 0.6913], ["O", 0.6914, 0.4248, 0.6694], ["Si", 0.9433, 0.2287, 0.0644], ["O", 0.8081, 0.7605, 0.9294], ["O", 0.3903, 0.5283, 0.7334], ["Si", 0.2779, 0.7383, 0.5812], ["Si", 0.9585, 0.106, 0.3052], ["N", 0.6328, 0.3279, 0.87], ["O", 0.4999, 0.3059, 0.0576], ["N", 0.1969, 0.7782, 0.4629], ["O", 0.7691, 0.9451, 0.6505], ["Si", 0.9616, 0.7568, 0.9598], ["Al", 0.6647, 0.0295, 0.3246], ["O", 0.9088, 0.3947, 0.3516], ["O", 0.0093, 0.7312, 0.6019], ["O", 0.2583, 0.7992, 0.9549], ["N", 0.4121, 0.1849, 0.4581], ["O", 0.8794, 0.5652, 0.4924], ["Si", 0.5514, 0.4826, 0.3781], ["O", 0.424, 0.1046, 0.0802], ["O", 0.7698, 0.9879, 0.8589], ["Al", 0.4718, 0.41, 0.1699], ["O", 0.6307, 0.4576, 0.1172], ["Si", 0.4873, 0.8288, 0.4843], ["N", 0.9907, 0.7011, 0.835], ["N", 0.9942, 0.1968, 0.4133], ["Si", 0.5924, 0.3753, 0.5862], ["O", 0.4709, 0.9673, 0.4737], ["O", 0.5889, 0.5665, 0.8151], ["O", 0.2031, 0.5931, 0.0181], ["Si", 0.1734, 0.1774, 0.7154], ["N", 0.1551, 0.3561, 0.3295], ["Si", 0.1731, 0.2353, 0.9139], ["O", 0.6219, 0.8204, 0.5181], ["N", 0.2016, 0.1068, 0.8456], ["Si", 0.1536, 0.659, 0.3848], ["N", 0.4938, 0.3025, 0.669], ["N", 0.0173, 0.9707, 0.3381], ["Si", 0.6873, 0.9971, 0.7497], ["O", 0.6962, 0.0352, 0.4734], ["O", 0.0919, 0.4834, 0.1668], ["N", 0.4987, 0.5652, 0.2577], ["N", 0.3083, 0.1507, 0.665], ["N", 0.2067, 0.746, 0.716], ["O", 0.9353, 0.3523, 0.7973], ["O", 0.9548, 0.8948, 0.975], ["O", 0.8924, 0.098, 0.0476], ["Si", 0.4155, 0.2166, 0.9935], ["Si", 0.7141, 0.826, 0.1758], ["N", 0.7358, 0.9293, 0.0706], ["Si", 0.9489, 0.6983, 0.2131], ["Si", 0.3397, 0.0828, 0.7949], ["O", 0.4252, 0.7413, 0.8112], ["Al", 0.8693, 0.7197, 0.5563], ["N", 0.9941, 0.6781, 0.0762], ["N", 0.2577, 0.5926, 0.2994], ["N", 0.1551, 0.3091, 0.7834], ["Si", 0.8366, 0.5112, 0.3601], ["O", 0.0613, 0.2397, 0.992], ["N", 0.106, 0.546, 0.4591], ["Si", 0.9778, 0.2206, 0.554], ["N", 0.3048, 0.3788, 0.5617], ["Si", 0.3832, 0.4982, 0.5956], ["Si", 0.5326, 0.2419, 0.3898], ["O", 0.6882, 0.1679, 0.093], ["N", 0.0301, 0.362, 0.5772], ["Si", 0.2123, 0.4578, 0.2373], ["N", 0.819, 0.0403, 0.2709], ["N", 0.3745, 0.0, 0.2762]]}, "structure_after_r2scan": {"lattice_angstrom": [[11.694, -0.068, -0.379], [-0.068, 11.548, -0.101], [-0.379, -0.101, 11.822]], "sites_fractional": [["Si", 0.679, 0.4617, 0.8171], ["N", 0.4987, 0.3581, 0.3206], ["N", 0.8056, 0.5199, 0.869], ["O", 0.2854, 0.2537, 0.9902], ["N", 0.836, 0.8459, 0.4557], ["O", 0.4111, 0.5934, 0.9577], ["N", 0.9791, 0.2114, 0.2042], ["Si", 0.0753, 0.5564, 0.0546], ["N", 0.6461, 0.1319, 0.7163], ["O", 0.3773, 0.7411, 0.1628], ["O", 0.6568, 0.6929, 0.1441], ["N", 0.4553, 0.1682, 0.8622], ["N", 0.516, 0.4912, 0.5198], ["N", 0.5659, 0.1436, 0.2913], ["Si", 0.4703, 0.8556, 0.7308], ["N", 0.4166, 0.7991, 0.6053], ["Si", 0.466, 0.0809, 0.2055], ["Si", 0.3687, 0.0466, 0.4133], ["Si", 0.0476, 0.3928, 0.7296], ["Si", 0.8818, 0.8995, 0.3304], ["O", 0.0723, 0.1422, 0.6196], ["Si", 0.8217, 0.9092, 0.9606], ["Si", 0.6365, 0.5645, 0.198], ["Al", 0.8373, 0.6608, 0.8054], ["Si", 0.4611, 0.5994, 0.8361], ["Si", 0.0074, 0.5175, 0.5541], ["Si", 0.379, 0.25, 0.5854], ["O", 0.874, 0.5823, 0.2518], ["N", 0.6391, 0.2801, 0.4948], ["Al", 0.1716, 0.4029, 0.4815], ["Si", 0.0725, 0.6863, 0.7234], ["Si", 0.2942, 0.8166, 0.8233], ["O", 0.8551, 0.1931, 0.5945], ["O", 0.2976, 0.4047, 0.1711], ["Si", 0.0072, 0.3076, 0.316], ["Si", 0.7692, 0.0683, 0.1159], ["Al", 0.6933, 0.3248, 0.0338], ["N", 0.8456, 0.8048, 0.2234], ["O", 0.7909, 0.6966, 0.6709], ["O", 0.3126, 0.6069, 0.5475], ["Si", 0.7315, 0.9098, 0.5252], ["N", 0.4383, 0.7547, 0.369], ["Al", 0.1413, 0.917, 0.4163], ["N", 0.6866, 0.5295, 0.3396], ["Si", 0.9012, 0.4171, 0.9102], ["O", 0.5971, 0.9001, 0.7586], ["Al", 0.3177, 0.6834, 0.0276], ["N", 0.8574, 0.3277, 0.0128], ["O", 0.2403, 0.0228, 0.4462], ["N", 0.6054, 0.9026, 0.2432], ["Si", 0.5637, 0.2348, 0.7863], ["Si", 0.3831, 0.6516, 0.2777], ["O", 0.0501, 0.7171, 0.3025], ["Al", 0.4528, 0.858, 0.2533], ["Al", 0.7116, 0.1652, 0.5774], ["N", 0.3672, 0.9388, 0.7859], ["O", 0.0264, 0.4772, 0.9489], ["N", 0.0524, 0.5384, 0.6953], ["O", 0.6882, 0.4341, 0.6799], ["Si", 0.9469, 0.2207, 0.0594], ["O", 0.8145, 0.7663, 0.9237], ["O", 0.4006, 0.5283, 0.7297], ["Si", 0.2796, 0.738, 0.5844], ["Si", 0.9558, 0.1022, 0.3023], ["N", 0.6357, 0.3352, 0.8769], ["O", 0.4901, 0.3184, 0.0633], ["N", 0.1973, 0.7788, 0.4658], ["O", 0.7734, 0.952, 0.6511], ["Si", 0.965, 0.7597, 0.9631], ["Al", 0.6669, 0.0323, 0.3231], ["O", 0.898, 0.3916, 0.3456], ["O", 0.0097, 0.7312, 0.6052], ["O", 0.2672, 0.8024, 0.9503], ["N", 0.4141, 0.1831, 0.4581], ["O", 0.8788, 0.5656, 0.4898], ["Si", 0.5497, 0.4836, 0.3767], ["O", 0.4349, 0.1017, 0.0757], ["O", 0.7844, 0.9932, 0.86], ["Al", 0.4439, 0.3991, 0.1804], ["O", 0.6613, 0.4583, 0.1146], ["Si", 0.4862, 0.8256, 0.4872], ["N", 0.9991, 0.7109, 0.8383], ["N", 0.9853, 0.1969, 0.4102], ["Si", 0.5922, 0.3798, 0.5898], ["O", 0.4672, 0.9639, 0.472], ["O", 0.5947, 0.5753, 0.8322], ["O", 0.2008, 0.5997, 0.0392], ["Si", 0.1759, 0.1765, 0.7101], ["N", 0.1447, 0.3557, 0.3356], ["Si", 0.1706, 0.2229, 0.9114], ["O", 0.6232, 0.8212, 0.5192], ["N", 0.2057, 0.1001, 0.8351], ["Si", 0.1521, 0.6569, 0.3869], ["N", 0.4973, 0.3041, 0.6683], ["N", 0.0122, 0.9673, 0.3385], ["Si", 0.6968, 0.001, 0.7511], ["O", 0.6966, 0.0378, 0.4722], ["O", 0.0792, 0.4801, 0.1686], ["N", 0.4913, 0.556, 0.2451], ["N", 0.3093, 0.1519, 0.6631], ["N", 0.2132, 0.7462, 0.7165], ["O", 0.9339, 0.3532, 0.7905], ["O", 0.9608, 0.8972, 0.9938], ["O", 0.8824, 0.0921, 0.0465], ["Si", 0.4191, 0.217, 0.9938], ["Si", 0.704, 0.8269, 0.1675], ["N", 0.7294, 0.9296, 0.0643], ["Si", 0.9408, 0.6947, 0.2104], ["Si", 0.3447, 0.0851, 0.7918], ["O", 0.4353, 0.7446, 0.8146], ["Al", 0.8679, 0.7204, 0.5557], ["N", 0.9865, 0.6734, 0.0769], ["N", 0.2534, 0.5885, 0.304], ["N", 0.1514, 0.3038, 0.7857], ["Si", 0.8311, 0.5112, 0.3572], ["O", 0.0621, 0.2177, 0.988], ["N", 0.1031, 0.5472, 0.4629], ["Si", 0.976, 0.2204, 0.5493], ["N", 0.3049, 0.3768, 0.5606], ["Si", 0.3871, 0.4979, 0.5927], ["Si", 0.5316, 0.2406, 0.3939], ["O", 0.6903, 0.1796, 0.0972], ["N", 0.0291, 0.3635, 0.5766], ["Si", 0.1988, 0.4527, 0.244], ["N", 0.8148, 0.0393, 0.2679], ["N", 0.3743, 0.9988, 0.2697]]}, "run_times": ["r²SCAN and HSE06 on the channel's crystal in our DFT code (8 atoms): 8 s on 16 vCPUs (Intel Xeon).", "melt, quench and vibrations of the glass with PET-MAD, 6 runs (126 atoms): 1,090 to 1,171 s each on 4 vCPUs (Intel Xeon).", "r²SCAN relaxation of the glass in our DFT code, 5 runs (126 atoms): 115 to 308 s each on 16 vCPUs (AMD EPYC, Intel Xeon).", "levels of the glass in our DFT code, once with HSE06 and twice with dielectric-dependent PBE0, 5 runs (126 atoms): 149 to 231 s each on 16 vCPUs (AMD EPYC).", "r²SCAN relaxation of the glass in our DFT code, with no result: 765 s on 16 vCPUs (Intel Xeon).", "melt and quench of the insulator on the channel with PET-MAD, 10 runs (301 atoms): 784 to 2,051 s each on 16 vCPUs (AMD EPYC, Intel Xeon).", "r²SCAN relaxation of the stack in our DFT code, 10 runs (397 atoms): 157 to 640 s each on 16 vCPUs (AMD EPYC, Intel Xeon)."]}